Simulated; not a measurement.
{"case": "H as an interstitial at the interface of TiSi(111) on Si(001)", "method": "The results below are calculated by density functional theory, and not measured. Each follows the name of its functional. The learned potential PET-MAD relaxed 350 starting structures. From its lowest, the roomiest holes, forms found in other regions and displacements of the best, r²SCAN in our DFT code (PAW, 500 eV, Gaussian smearing of 0.1 eV) relaxed 33 to 0.02 eV/Å on a shifted 3×2 k-mesh, and gave the listed sites' values on 6×4. The slab has a dipole correction. Its two ends are held, at the distance that PET-MAD's relaxation or else the clean cell gave, unless r²SCAN's stress across it was over 0.3 GPa and so reset that. HSE06, also in our DFT code, ran on the whole cell at r²SCAN's structures. Its value is its difference from r²SCAN on 3×2, added to r²SCAN's. Taking that on 2×1 instead moves the energies and shifts that are given by up to 0.01 eV. For 3 of HSE06's sites our DFT code warned that a state with a gap or unpaired electrons might lie lower, which wasn't pursued. Band edges are the bulk crystal's in the same functional, placed in the cell by the potential at its atoms. For the lower density, only each region's lowest site, and any undistorted rival of a distorted one, were relaxed again by r²SCAN in a wider cell, with spin where they had it and values on 2×3. The meshes leave a change of under about 0.03 eV between the densities unresolved. A site has spin only where a moment is given. Nothing has spin–orbit coupling.", "check_against_measurements": "This method failed its check against measurements: r²SCAN missed 14 segregation and partition energies at silicides and germanides by 0.46 eV (root mean square), against 0.28 eV for guessing zero, though nearly all of those rest on one study each and about half weren't at equilibrium. Its shifts at the lowest site missed 22 measured changes in the effective barrier, mostly at unknown densities of dopant, by 0.26 eV, against 0.29 eV for guessing no change, and had the right sign for only 11 of the 15 that were 0.1 eV or more. No measurement tested the segregation energy from the semiconductor's interior, which site is lowest, the barriers themselves, or any value in HSE06 or at the lower density.", "numerical_checks": "In 24 cases at contacts, r²SCAN single points in VASP came within 0.08 eV of our DFT code's for one segregation energy each and any shift, and a finer k-mesh moved those by up to 0.04 eV. A longer search found no lower site for that energy but for a form of Se in Si that only a dense sheet can take. A slab thinner by a fifth moved four dopants' energies at one contact by up to 0.07 eV from the semiconductor's interior and 0.13 eV from the metal's.", "limits": "This is one ordered interface at 0 K, with one dopant atom in each cell. It has no steps, dislocations, vacancies, clusters or second phases, which can dominate a real sample, and nothing tests whether so much of the dopant would dissolve.", "interface": "Calculated figures here are r²SCAN's, unless another method is named. TiSi (FeB type, space group Pnma, with a = 6.51, b = 3.63 and c = 4.99 Å before straining) is laid with its (111) face on Si(001), and its [1 0 −1] direction along the semiconductor's [1 0 0]. The semiconductor has r²SCAN's own lattice, and the contact is strained to fit it, by −0.3% along that direction and +1.3% across it, with a shear strain of 2.8%. This orientation was picked because it fits a small cell, and needn't be the one in which a real film grows. The Si ends in a plane of 6 Si, with 1 bond between those atoms. The next plane has 3 Si, and the one over it 4 Ti and 2 Si. The bonds from the semiconductor to the contact, up to 1.2 times the sum of the covalent radii, are 14 Si–Ti of 2.57 to 3.15 Å and 7 Si–Si of 2.34 to 2.54 Å. The slab has 29 Å of the semiconductor under 16 Å of the contact. The contact's far face is held on the strained crystal's sites, and is bare. Hydrogen closes every bond of the semiconductor's far face. The learned potential PET-MAD searched over where each crystal ends and how the two lie, with single atoms of Ti and Si added or removed, and r²SCAN relaxed 10 of its lowest structures. The lowest of those was taken. Short anneals with that potential then found no lower arrangement of the same atoms. The search may have missed a lower structure, and kept only abrupt ones, so any mixing or further reaction of the two crystals is left out. The structure wasn't compared with a measured one.", "definitions": "The segregation energy is that of the cell with H on the lowest site found at the interface, less that with it on the lowest found in one side's interior, both as an interstitial. It is negative where the dopant prefers the interface, which reaches from about 3.9 Å under the boundary to 3.5 Å over it. The boundary is the height at which Si, below, meets TiSi. The energies in sites count from that lowest site at the interface. Every cell is neutral and has one dopant, so in an interior too the dopants form a sheet. Its carriers can pass to the other side, 1 to 2 nm away, so that reference isn't a bulk crystal's at a set Fermi level. The shift is the doped cell's barrier for electrons less the clean cell's, from the electrostatic potential at the deep atoms of each side, so that it includes any band bending in the first 1 to 2 nm. The barrier for holes changes by as much the other way. A barrier lies between the Fermi level and a band edge of bulk Si, and is negative where the Fermi level is in that band. H was also tried in place of Si or Ti, with DFT only where the potential put that near the lowest. Sites that replace different atoms are compared at the chemical potentials that the crystals Si and TiSi set.", "dopant_density_in_1e14_per_cm2": 1.12, "segregation_energy_eV": {"from the interior of Si": {"r2SCAN": -1.99, "HSE06": -2.11}, "from the interior of TiSi": {"r2SCAN": -0.52, "HSE06": -0.53}}, "electron_barrier_shift_eV": {"r2SCAN": -0.06, "HSE06": -0.07}, "lowest_site_at_the_interface": {"relaxed_in": "r2SCAN", "place": "the interface", "sort": "as an interstitial", "height_over_the_boundary_A": -0.5, "neighbours": "1 Si at 1.71 Å and 1 Ti at 1.84 Å"}, "partition_energy_eV": {"inside TiSi less inside Si": {"r2SCAN": -1.47, "HSE06": -1.58}}, "barriers_eV": {"r2SCAN": {"clean": {"for electrons": 0.38, "for holes": 0.4}, "doped": {"for electrons": 0.32, "for holes": 0.46}}, "HSE06": {"clean": {"for electrons": 0.52, "for holes": 0.63}, "doped": {"for electrons": 0.45, "for holes": 0.7}}}, "at_a_lower_density_in_r2SCAN": {"dopant_density_in_1e14_per_cm2": 0.56, "segregation_energy_eV": {"from the interior of Si": -1.99, "from the interior of TiSi": -0.52}, "electron_barrier_shift_eV": -0.03, "neighbours_at_the_interface": "1 Si at 1.71 Å and 1 Ti at 1.84 Å"}, "sites": [{"relaxed_in": "r2SCAN", "place": "the interior of Si", "sort": "as an interstitial", "height_over_the_boundary_A": -16.1, "neighbours": "2 Si at 1.61 Å", "counts_as_the_interface": false, "energy_eV": {"r2SCAN": 1.99, "HSE06": 2.11}, "raises_the_upper_ends_levels_against_the_lowers_by_eV": {"r2SCAN": 0.41}}, {"relaxed_in": "r2SCAN", "place": "the interior of Si", "sort": "as an interstitial", "height_over_the_boundary_A": -14.8, "neighbours": "2 Si at 1.60 Å", "counts_as_the_interface": false, "energy_eV": {"r2SCAN": 2.0}, "raises_the_upper_ends_levels_against_the_lowers_by_eV": {"r2SCAN": 0.41}}, {"relaxed_in": "r2SCAN", "place": "the interface", "sort": "as an interstitial", "height_over_the_boundary_A": -0.5, "neighbours": "1 Si at 1.71 Å and 1 Ti at 1.84 Å", "counts_as_the_interface": true, "energy_eV": {"r2SCAN": 0.0, "HSE06": 0.0}, "electron_barrier_shift_eV": {"r2SCAN": -0.06, "HSE06": -0.07}}, {"relaxed_in": "r2SCAN", "place": "the interface", "sort": "as an interstitial", "height_over_the_boundary_A": 0.2, "neighbours": "2 Ti at 1.82 to 1.84 Å", "counts_as_the_interface": true, "energy_eV": {"r2SCAN": 0.24}, "electron_barrier_shift_eV": {"r2SCAN": -0.01}}, {"relaxed_in": "r2SCAN", "place": "the interface", "sort": "as an interstitial", "height_over_the_boundary_A": 0.8, "neighbours": "1 Si at 1.78 Å and 2 Ti at 1.91 to 1.96 Å", "counts_as_the_interface": true, "energy_eV": {"r2SCAN": 0.43}, "electron_barrier_shift_eV": {"r2SCAN": -0.03}}, {"relaxed_in": "r2SCAN", "place": "the interface", "sort": "as an interstitial", "height_over_the_boundary_A": 2.5, "neighbours": "4 Ti at 1.97 to 2.03 Å", "counts_as_the_interface": true, "energy_eV": {"r2SCAN": 0.4}, "electron_barrier_shift_eV": {"r2SCAN": 0.0}}, {"relaxed_in": "r2SCAN", "place": "the interior of TiSi", "sort": "as an interstitial", "height_over_the_boundary_A": 7.9, "neighbours": "4 Ti at 1.97 to 2.03 Å", "counts_as_the_interface": false, "energy_eV": {"r2SCAN": 0.52}}, {"relaxed_in": "r2SCAN", "place": "the interior of TiSi", "sort": "as an interstitial", "height_over_the_boundary_A": 8.9, "neighbours": "4 Ti at 1.98 to 2.03 Å", "counts_as_the_interface": false, "energy_eV": {"r2SCAN": 0.52, "HSE06": 0.53}}], "change_in_an_electrons_potential_energy": {"about": "In r²SCAN, with the dopant on that lowest site: the median over the other atoms in slices of 4 Å, against the deep atoms of Si.", "height_over_the_boundary_A": [-29, -26, -22, -18, -14, -10, -6, -2, 2, 6, 10, 14, 16], "eV": [0.0, 0.0, 0.0, 0.0, 0.0, 0.0, 0.0, 0.01, 0.04, 0.05, 0.05, 0.06, 0.06]}, "structures": {"about": "Cartesian positions in Å, both relaxed in r²SCAN. The doped one has the lowest site at the interface, and began from PET-MAD's relaxed structure. Atoms count from 1.", "cell": [[-7.6993, 0.0, 0.0], [-3.8496, -11.5489, 0.0], [0.0, 0.0, 59.9851]], "boundary_z": 36.85, "held_atoms": [1, 2, 9, 10, 17, 18, 25, 26, 33, 34, 41, 42, 49, 50, 51, 52, 53, 54, 55, 56, 57, 58, 59, 60, 201, 202, 203, 204, 205, 206, 208, 209, 235, 236, 237, 238, 239, 240, 242, 243], "clean": ["Si -3.858 -9.931 7.873", "Si -5.783 -1.884 9.159", "Si -9.633 -11.512 10.518", "Si -3.859 -3.852 11.878", "Si -3.859 -1.927 13.238", "Si -1.934 -5.774 14.599", "Si -1.934 -3.849 15.960", "Si -7.708 -7.699 17.322", "Si -3.858 -6.081 7.873", "Si -9.633 -9.583 9.159", "Si -9.633 -7.663 10.518", "Si -3.859 -0.001 11.878", "Si -7.708 -9.625 13.238", "Si -1.934 -1.924 14.599", "Si -5.784 -11.548 15.958", "Si -7.708 -3.849 17.321", "Si -7.708 -9.932 7.874", "Si -1.934 -1.884 9.160", "Si -5.783 -11.512 10.518", "Si -7.708 -3.851 11.878", "Si -7.708 -1.927 13.238", "Si -5.784 -5.774 14.599", "Si -5.784 -3.849 15.959", "Si -3.859 -7.699 17.322", "Si -7.708 -6.081 7.873", "Si -5.783 -9.584 9.159", "Si -5.783 -7.663 10.518", "Si -0.009 -0.001 11.878", "Si -3.859 -9.625 13.238", "Si -5.783 -1.924 14.598", "Si -9.633 -11.548 15.958", "Si -3.859 -3.849 17.321", "Si -7.708 -2.232 7.874", "Si -5.783 -5.734 9.159", "Si -5.783 -3.814 10.518", "Si -3.859 -7.701 11.877", "Si -3.859 -5.776 13.238", "Si -9.633 -9.622 14.599", "Si -9.633 -7.698 15.961", "Si -7.709 -11.548 17.319", "Si -3.858 -2.232 7.874", "Si -1.933 -5.734 9.159", "Si -1.934 -3.813 10.518", "Si -7.708 -7.701 11.877", "Si -7.708 -5.776 13.238", "Si -5.784 -9.622 14.599", "Si -5.784 -7.698 15.960", "Si -3.859 -11.548 17.318", "H -3.858 -11.405 7.670", "H -3.859 -9.365 6.500", "H -3.858 -5.515 6.500", "H -3.858 -7.554 7.671", "H -7.708 -9.365 6.501", "H -7.708 -11.405 7.671", "H -7.708 -7.554 7.670", "H -7.708 -5.514 6.500", "H -7.708 -3.705 7.672", "H -7.708 -1.666 6.501", "H -3.858 -1.666 6.501", "H -3.858 -3.705 7.672", "Si -7.708 -5.774 18.683", "Si -5.784 -9.627 20.043", "Si -5.783 -7.702 21.402", "Si -0.009 -0.003 22.768", "Si -3.858 -9.627 24.128", "Si -5.785 -1.927 25.503", "Si -5.781 -0.001 26.867", "Si -3.852 -3.879 28.206", "Si -7.708 -1.923 18.679", "Si -5.783 -5.774 20.045", "Si -5.784 -3.845 21.402", "Si -3.859 -7.702 22.764", "Si -3.860 -5.769 24.112", "Si -9.632 -9.630 25.491", "Si -9.638 -7.693 26.830", "Si -7.702 -11.546 28.231", "Si -3.859 -5.773 18.683", "Si -9.634 -9.626 20.043", "Si -9.633 -7.701 21.402", "Si -3.860 -0.003 22.767", "Si -7.709 -9.627 24.127", "Si -1.935 -1.923 25.498", "Si -5.781 -11.544 26.862", "Si -7.721 -3.861 28.213", "Si -3.859 -1.923 18.679", "Si -1.934 -5.773 20.044", "Si -1.934 -3.844 21.401", "Si -7.708 -7.703 22.762", "Si -7.708 -5.773 24.112", "Si -5.784 -9.626 25.488", "Si -5.784 -7.685 26.825", "Si -3.857 -11.543 28.232", "Si -7.709 -9.625 18.682", "Si -1.934 -1.922 20.039", "Si -1.934 -0.002 21.406", "Si -7.709 -3.843 22.763", "Si -7.708 -1.925 24.136", "Si -5.784 -5.766 25.470", "Si -5.787 -3.861 26.856", "Si -3.865 -7.692 28.187", "Si -3.859 -9.625 18.681", "Si -5.784 -1.923 20.040", "Si -5.785 -0.001 21.405", "Si -3.859 -3.842 22.761", "Si -3.861 -1.923 24.135", "Si -1.934 -5.775 25.467", "Si -1.935 -3.863 26.839", "Si -7.708 -7.675 28.177", "Si -3.834 -1.960 29.558", "Si -1.946 -5.809 30.969", "Si -1.917 -3.900 32.336", "Si -7.688 -7.703 33.789", "Si -7.536 -5.810 35.227", "Si -4.627 -9.305 37.504", "Si -7.704 -9.576 29.544", "Si -1.930 -1.958 30.955", "Si -5.820 -11.521 32.233", "Si -7.665 -3.937 33.686", "Si -7.725 -1.875 34.763", "Si -5.546 -5.709 36.749", "Si -7.713 -1.939 29.573", "Si -5.799 -5.791 30.933", "Si -5.770 -3.879 32.291", "Si -3.909 -7.658 33.743", "Si -3.757 -5.735 35.166", "Si -9.731 -9.607 36.410", "Si -3.865 -9.591 29.568", "Si -5.763 -1.968 30.894", "Si -9.607 -11.525 32.125", "Si -3.862 -3.886 33.678", "Si -3.902 -1.893 34.922", "Si -1.785 -5.181 36.422", "Si -3.862 -5.800 29.585", "Si -9.621 -9.547 30.902", "Si -9.637 -7.700 32.403", "Si -7.779 -11.535 33.571", "Si -7.758 -9.695 35.081", "Si -1.911 -1.661 36.153", "Si -7.728 -5.784 29.582", "Si -5.798 -9.578 30.922", "Si -5.808 -7.680 32.344", "Si -11.512 -11.526 33.430", "Si -3.900 -9.708 34.920", "Si -5.879 -1.820 36.225", "Si -10.914 -11.506 37.156", "Ti -4.500 -7.218 38.788", "Ti -10.299 -9.972 39.094", "Ti -1.637 -0.213 38.438", "Ti -7.243 -9.142 38.001", "Si -5.168 -9.632 39.776", "Si -9.566 -7.716 37.968", "Si -8.085 -11.374 38.860", "Ti -6.217 -5.627 41.394", "Ti -4.461 -8.285 41.789", "Ti -7.342 -10.124 41.067", "Ti -9.154 -7.418 40.612", "Si -3.677 -6.067 40.881", "Si -6.653 -7.752 40.055", "Si -9.891 -9.631 41.631", "Ti -6.252 -1.584 38.875", "Ti -4.589 -4.208 39.148", "Ti -7.573 -6.041 38.372", "Ti -1.547 -3.304 38.162", "Si -7.106 -3.908 39.760", "Si -3.768 -2.017 38.203", "Si -6.699 -3.687 37.422", "Si -2.442 -5.573 38.844", "Ti -4.274 -11.388 41.417", "Ti -6.360 -2.520 41.804", "Ti -1.608 -4.359 41.050", "Ti -3.332 -1.653 40.736", "Si -5.553 -0.270 40.892", "Si -0.796 -1.966 40.119", "Si -4.127 -3.877 41.646", "Si -5.817 -10.706 36.060", "Si -7.009 -7.982 42.409", "Ti -8.041 -3.951 44.092", "Ti -6.277 -6.632 44.466", "Ti -9.178 -8.443 43.778", "Ti -3.259 -5.760 43.397", "Si -8.807 -6.306 45.092", "Si -5.502 -4.405 43.543", "Si -8.435 -6.089 42.733", "Si -4.030 -7.981 44.320", "Ti -2.165 -2.271 46.767", "Ti -8.088 -4.965 47.145", "Ti -3.293 -6.780 46.456", "Ti -5.072 -4.099 46.066", "Si -2.927 -4.641 47.770", "Si -7.316 -2.735 46.230", "Si -2.535 -4.412 45.436", "Si -5.842 -6.319 47.005", "Ti -3.985 -0.604 49.421", "Ti -2.210 -3.310 49.804", "Ti -5.107 -5.107 49.157", "Ti -6.876 -2.434 48.763", "Si -4.719 -2.963 50.497", "Si -1.430 -1.076 48.913", "Si -4.356 -2.752 48.125", "Si -7.660 -4.658 49.681", "Ti -9.635 -10.484 52.133", "Ti -4.007 -1.614 52.528", "Ti -6.910 -3.435 51.829", "Ti -0.989 -0.756 51.433", "Si -6.541 -1.296 53.156", "Si -7.087 -10.945 51.591", "Si -6.147 -1.068 50.814", "Si -1.759 -2.974 52.371", "Si -4.125 -10.956 53.485", "Si -1.207 -2.220 42.437", "Ti -6.129 -9.712 44.083", "Ti -0.489 -0.851 44.480", "Ti -3.399 -2.672 43.774", "Ti -9.024 -11.529 43.401", "Si -3.029 -0.530 45.101", "Si -3.569 -10.170 43.543", "Si -2.627 -0.305 42.766", "Si -5.946 -2.209 44.328", "Ti -7.948 -8.043 46.763", "Ti -6.158 -10.738 47.150", "Ti -5.216 -1.004 46.460", "Ti -10.848 -9.870 46.065", "Si -8.703 -10.412 47.772", "Si -5.394 -8.511 46.228", "Si -8.310 -10.184 45.439", "Si -7.762 -0.543 47.011", "Ti -9.760 -6.379 49.422", "Ti -7.983 -9.082 49.804", "Ti -10.882 -10.882 49.160", "Ti -4.953 -8.207 48.763", "Si -10.494 -8.737 50.497", "Si -7.205 -6.851 48.911", "Si -10.134 -8.525 48.124", "Si -5.734 -10.431 49.683", "Ti -3.860 -4.710 52.133", "Ti -9.781 -7.388 52.528", "Ti -4.986 -9.209 51.829", "Ti -6.764 -6.531 51.433", "Si -4.616 -7.071 53.156", "Si -9.012 -5.170 51.591", "Si -4.222 -6.841 50.812", "Si -7.533 -8.748 52.371", "Si -6.050 -5.181 53.485"], "doped": ["Si -3.858 -9.931 7.851", "Si -5.783 -1.884 9.137", "Si -9.631 -11.512 10.497", "Si -3.857 -3.852 11.858", "Si -3.855 -1.927 13.218", "Si -1.930 -5.775 14.581", "Si -1.929 -3.850 15.942", "Si -7.703 -7.701 17.305", "Si -3.858 -6.081 7.851", "Si -9.633 -9.583 9.137", "Si -9.631 -7.663 10.497", "Si -3.857 -0.002 11.858", "Si -7.705 -9.626 13.218", "Si -1.930 -1.925 14.580", "Si -5.779 -11.549 15.940", "Si -7.703 -3.851 17.304", "Si -7.708 -9.932 7.852", "Si -1.934 -1.884 9.138", "Si -5.782 -11.512 10.497", "Si -7.706 -3.852 11.858", "Si -7.705 -1.927 13.218", "Si -5.780 -5.775 14.581", "Si -5.778 -3.850 15.942", "Si -3.854 -7.701 17.305", "Si -7.708 -6.081 7.851", "Si -5.783 -9.583 9.137", "Si -5.782 -7.663 10.497", "Si -0.007 -0.002 11.858", "Si -3.855 -9.626 13.218", "Si -5.780 -1.925 14.580", "Si -9.628 -11.549 15.940", "Si -3.853 -3.851 17.304", "Si -7.708 -2.232 7.852", "Si -5.783 -5.734 9.137", "Si -5.782 -3.814 10.497", "Si -3.856 -7.701 11.857", "Si -3.855 -5.777 13.219", "Si -9.629 -9.623 14.580", "Si -9.628 -7.700 15.943", "Si -7.703 -11.550 17.302", "Si -3.858 -2.232 7.852", "Si -1.933 -5.733 9.137", "Si -1.932 -3.813 10.498", "Si -7.706 -7.701 11.857", "Si -7.705 -5.777 13.219", "Si -5.780 -9.624 14.580", "Si -5.779 -7.700 15.943", "Si -3.853 -11.550 17.301", "H -3.858 -11.404 7.648", "H -3.859 -9.365 6.478", "H -3.858 -5.515 6.478", "H -3.858 -7.554 7.649", "H -7.708 -9.365 6.479", "H -7.708 -11.405 7.649", "H -7.708 -7.554 7.648", "H -7.708 -5.514 6.478", "H -7.708 -3.705 7.650", "H -7.708 -1.666 6.479", "H -3.858 -1.666 6.479", "H -3.858 -3.705 7.650", "Si -7.702 -5.776 18.667", "Si -5.777 -9.629 20.027", "Si -5.775 -7.705 21.387", "Si -0.001 -0.006 22.755", "Si -3.848 -9.630 24.116", "Si -5.775 -1.931 25.490", "Si -5.769 -0.005 26.855", "Si -3.841 -3.883 28.195", "Si -7.702 -1.925 18.663", "Si -5.777 -5.776 20.029", "Si -5.776 -3.848 21.387", "Si -3.850 -7.705 22.750", "Si -3.850 -5.773 24.099", "Si -9.622 -9.633 25.481", "Si -9.626 -7.695 26.821", "Si -7.691 -11.553 28.221", "Si -3.852 -5.776 18.667", "Si -9.627 -9.628 20.027", "Si -9.625 -7.704 21.388", "Si -3.852 -0.005 22.754", "Si -7.699 -9.630 24.115", "Si -1.925 -1.926 25.486", "Si -5.769 -11.549 26.852", "Si -7.710 -3.865 28.202", "Si -3.852 -1.925 18.664", "Si -1.927 -5.776 20.029", "Si -1.926 -3.847 21.386", "Si -7.699 -7.707 22.749", "Si -7.699 -5.777 24.099", "Si -5.774 -9.630 25.477", "Si -5.772 -7.689 26.815", "Si -3.844 -11.549 28.223", "Si -7.702 -9.627 18.666", "Si -1.927 -1.925 20.025", "Si -1.926 -0.004 21.392", "Si -7.701 -3.847 22.749", "Si -7.699 -1.928 24.122", "Si -5.774 -5.770 25.458", "Si -5.777 -3.864 26.844", "Si -3.854 -7.695 28.178", "Si -3.853 -9.627 18.665", "Si -5.777 -1.925 20.025", "Si -5.776 -0.004 21.391", "Si -3.850 -3.845 22.748", "Si -3.851 -1.927 24.122", "Si -1.925 -5.778 25.455", "Si -1.924 -3.867 26.827", "Si -7.696 -7.678 28.168", "Si -3.824 -1.966 29.550", "Si -1.935 -5.811 30.958", "Si -1.902 -3.905 32.330", "Si -7.673 -7.707 33.774", "Si -7.498 -5.816 35.214", "Si -4.608 -9.302 37.508", "Si -7.692 -9.582 29.532", "Si -1.919 -1.964 30.947", "Si -5.809 -11.527 32.223", "Si -7.657 -3.935 33.690", "Si -7.711 -1.868 34.763", "Si -5.524 -5.747 36.757", "Si -7.700 -1.946 29.566", "Si -5.787 -5.791 30.930", "Si -5.753 -3.884 32.302", "Si -3.897 -7.673 33.726", "Si -3.763 -5.763 35.154", "Si -9.729 -9.640 36.404", "Si -3.851 -9.596 29.557", "Si -5.751 -1.978 30.891", "Si -9.595 -11.533 32.116", "Si -3.837 -3.888 33.687", "Si -3.885 -1.890 34.928", "Si -1.783 -5.479 36.475", "Si -3.852 -5.802 29.576", "Si -9.607 -9.554 30.892", "Si -9.623 -7.702 32.389", "Si -7.767 -11.540 33.562", "Si -7.764 -9.697 35.063", "Si -1.891 -1.580 36.154", "Si -7.715 -5.785 29.574", "Si -5.785 -9.586 30.909", "Si -5.796 -7.689 32.327", "Si -11.501 -11.528 33.420", "Si -3.887 -9.713 34.911", "Si -5.864 -1.836 36.227", "Si -10.908 -11.528 37.147", "Ti -4.493 -7.223 38.805", "Ti -10.290 -9.981 39.082", "Ti -1.634 -0.211 38.433", "Ti -7.229 -9.150 38.004", "Si -5.163 -9.638 39.774", "Si -9.590 -7.714 37.949", "Si -8.078 -11.383 38.853", "Ti -6.226 -5.629 41.395", "Ti -4.467 -8.289 41.788", "Ti -7.346 -10.127 41.056", "Ti -9.158 -7.417 40.600", "Si -3.686 -6.068 40.898", "Si -6.653 -7.758 40.056", "Si -9.896 -9.635 41.623", "Ti -6.244 -1.596 38.872", "Ti -4.590 -4.215 39.148", "Ti -7.567 -6.048 38.379", "Ti -1.541 -3.346 38.098", "Si -7.112 -3.913 39.752", "Si -3.759 -2.025 38.194", "Si -6.668 -3.708 37.417", "Si -2.445 -5.574 38.895", "Ti -4.273 -11.398 41.408", "Ti -6.368 -2.525 41.796", "Ti -1.612 -4.351 41.061", "Ti -3.328 -1.662 40.726", "Si -5.551 -0.274 40.885", "Si -0.801 -1.978 40.104", "Si -4.134 -3.876 41.647", "Si -5.817 -10.661 36.050", "Si -7.014 -7.986 42.406", "Ti -8.048 -3.952 44.086", "Ti -6.282 -6.634 44.465", "Ti -9.185 -8.444 43.772", "Ti -3.264 -5.760 43.401", "Si -8.812 -6.308 45.092", "Si -5.508 -4.405 43.543", "Si -8.441 -6.093 42.732", "Si -4.035 -7.983 44.318", "Ti -2.168 -2.271 46.764", "Ti -8.091 -4.965 47.145", "Ti -3.297 -6.781 46.456", "Ti -5.076 -4.099 46.064", "Si -2.930 -4.642 47.770", "Si -7.320 -2.737 46.227", "Si -2.538 -4.412 45.436", "Si -5.845 -6.319 47.004", "Ti -3.986 -0.604 49.420", "Ti -2.213 -3.310 49.803", "Ti -5.109 -5.107 49.157", "Ti -6.877 -2.435 48.761", "Si -4.720 -2.964 50.496", "Si -1.431 -1.077 48.912", "Si -4.358 -2.753 48.124", "Si -7.661 -4.658 49.681", "Ti -9.635 -10.484 52.133", "Ti -4.007 -1.614 52.528", "Ti -6.910 -3.435 51.829", "Ti -0.989 -0.756 51.433", "Si -6.541 -1.296 53.156", "Si -7.087 -10.945 51.591", "Si -6.147 -1.068 50.813", "Si -1.759 -2.974 52.371", "Si -4.125 -10.956 53.485", "Si -1.210 -2.218 42.432", "Ti -6.132 -9.714 44.079", "Ti -0.493 -0.853 44.477", "Ti -3.403 -2.670 43.773", "Ti -9.028 -11.531 43.396", "Si -3.032 -0.530 45.099", "Si -3.573 -10.173 43.537", "Si -2.630 -0.306 42.760", "Si -5.951 -2.209 44.324", "Ti -7.950 -8.045 46.761", "Ti -6.162 -10.739 47.149", "Ti -5.219 -1.005 46.457", "Ti -10.851 -9.871 46.061", "Si -8.706 -10.413 47.770", "Si -5.398 -8.512 46.227", "Si -8.313 -10.185 45.435", "Si -7.765 -0.544 47.009", "Ti -9.761 -6.380 49.421", "Ti -7.984 -9.083 49.803", "Ti -10.883 -10.883 49.158", "Ti -4.954 -8.208 48.762", "Si -10.495 -8.737 50.496", "Si -7.207 -6.852 48.910", "Si -10.136 -8.527 48.123", "Si -5.735 -10.432 49.682", "Ti -3.860 -4.710 52.133", "Ti -9.781 -7.388 52.528", "Ti -4.986 -9.209 51.829", "Ti -6.764 -6.531 51.433", "Si -4.616 -7.071 53.156", "Si -9.012 -5.170 51.591", "Si -4.223 -6.842 50.812", "Si -7.533 -8.748 52.371", "Si -6.050 -5.181 53.485", "H -9.545 -3.774 36.334"]}, "run_times": ["r²SCAN relaxation in our DFT code, 33 runs (243 to 244 atoms): 376 to 1,388 s each on 16 vCPUs (AMD EPYC).", "search of the dopant's sites with the learned potential PET-MAD (243 atoms): 1,131 s on 16 vCPUs (Intel Xeon).", "r²SCAN single point in our DFT code, 10 runs (2 to 244 atoms): 3 to 284 s each on 16 vCPUs (AMD EPYC).", "r²SCAN relaxation in our DFT code, 6 runs (244 to 487 atoms): 587 to 1,470 s each on 32 vCPUs (AMD EPYC).", "r²SCAN single point in our DFT code, 15 runs (243 to 487 atoms): 267 to 868 s each on 32 vCPUs (AMD EPYC).", "run in our DFT code that needed a larger machine, 2 runs (244 atoms): 741 to 1,213 s each on 16 vCPUs (AMD EPYC).", "HSE06 single point in our DFT code, 4 runs (243 to 244 atoms): 233 to 542 s each on 60 vCPUs (AMD EPYC, Intel Xeon).", "HSE06 single point in our DFT code, 4 runs (243 to 244 atoms): 135 to 191 s each on 32 vCPUs (AMD EPYC).", "r²SCAN band edges of a bulk crystal in our DFT code, 2 runs (2 atoms): 5 s each on 16 vCPUs (AMD EPYC).", "HSE06 band edges of a bulk crystal in our DFT code (2 atoms): 7 s on 16 vCPUs (AMD EPYC)."]}